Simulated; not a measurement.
{"series": "Short-range repulsion between H and another atom", "what_changes": "the other atom's element", "about": "These values are gathered from the members' own records, and the series may have further members that aren't given here. A pair of members is compared in the methods that have both. The methods disagree on it if two put it in opposite orders, each by more than any stated margin, and it's otherwise too close to tell if one is within that margin. Signs are counted likewise. A percentage is null where the mean size is within the margin. Agreement between methods doesn't show that they're right.", "quantities": [{"quantity": "the closest approach at 10 eV, in Å", "methods_and_checks": ["All-electron calculations in PySCF, spin-unrestricted, with scalar relativity (spin-free X2C), Gaussian nuclei, density fitting and no spin–orbit coupling. The basis is Dyall's uncontracted all-electron triple-zeta one, to which we added even-tempered diffuse functions, and d and f functions in its gaps. It has no counterpoise correction. Of the functionals, r²SCAN is the main one, and only ωB97M-V has a term for dispersion. At each distance r²SCAN searched the spins and the numbers of filled σ, π, δ and φ orbitals, in the like double-zeta basis, with real orbitals and the symmetry C2v. It moved one electron at a time, tried the neighbouring distances' configurations and orbitals, and tried opposite spins on the two atoms. The other methods ranked up to twelve of its configurations within 2 eV of its lowest, in that basis. Its own lowest few and each of theirs were then run in the triple-zeta basis, where each method gives its lowest. They all start from r²SCAN's orbitals, so they can miss a state that it puts higher or lacks, as where Hartree–Fock would part the two spins further, or slide into another of the same symmetry. No solution's stability was tested, so one may be a saddle point, and too high. For each free atom, up to eight within 2 eV were run in every method. A d-block atom was also run from every high-spin filling of its s and d orbitals, and of their hybrids. Under about 100 eV, Hartree–Fock then made a like search of its own for the pair, and gives the lower of its two results. MP2 and CCSD(T) weren't run on that search's states. The turning point of a head-on collision with that energy in the centre-of-mass frame, by interpolating each method's energies. MP2 and CCSD(T) freeze the inner shells of heavy pairs. Hartree–Fock has no correlation, so it's also tallied apart. Pairs of noble gases missed our check against 26 curves of 14 pairs, which were fitted to the scattering of fast beams between 1954 and 1974, and mostly come from one review (Leonas, Sov. Phys. Usp. 15, 266 (1973)). At the middles of those curves, from 0.4 to 78 eV, r²SCAN's closest approach is off by a mean 5.4% (the mark was 5%, the signed mean is +3.7% and the worst 13%), CCSD(T)'s by 5.4% and the ZBL formula's by 9.7%. In its changes between pairs, of a mean 0.61 Å, r²SCAN is off by 21% (the mark was a third), with the right sign in 219 of the 222 over 0.1 Å. Other pairs are unchecked."], "members": [{"member": "H", "r²SCAN": 0.285, "LDA": 0.288, "PBE0": 0.287, "ωB97M-V": 0.284, "Hartree–Fock": 0.293, "MP2": 0.287, "CCSD(T)": 0.285}, {"member": "He", "r²SCAN": 0.475, "LDA": 0.471, "PBE0": 0.475, "ωB97M-V": 0.476, "Hartree–Fock": 0.481, "MP2": 0.478, "CCSD(T)": 0.478}, {"member": "Li", "r²SCAN": 0.635, "LDA": 0.625, "PBE0": 0.636, "ωB97M-V": 0.629, "Hartree–Fock": 0.661, "MP2": 0.639, "CCSD(T)": 0.633}, {"member": "B", "r²SCAN": 0.615, "LDA": 0.611, "PBE0": 0.615, "ωB97M-V": 0.61, "Hartree–Fock": 0.626, "MP2": 0.614, "CCSD(T)": 0.613}, {"member": "C", "r²SCAN": 0.592, "LDA": 0.592, "PBE0": 0.594, "ωB97M-V": 0.592, "Hartree–Fock": 0.598, "MP2": 0.595, "CCSD(T)": 0.594}, {"member": "N", "r²SCAN": 0.573, "LDA": 0.571, "PBE0": 0.573, "ωB97M-V": 0.572, "Hartree–Fock": 0.585, "MP2": 0.575, "CCSD(T)": 0.575}, {"member": "O", "r²SCAN": 0.545, "LDA": 0.542, "PBE0": 0.546, "ωB97M-V": 0.545, "Hartree–Fock": 0.557, "MP2": 0.546, "CCSD(T)": 0.546}, {"member": "F", "r²SCAN": 0.519, "LDA": 0.515, "PBE0": 0.519, "ωB97M-V": 0.519, "Hartree–Fock": 0.529, "MP2": 0.517, "CCSD(T)": 0.519}, {"member": "Ne", "r²SCAN": 0.668, "LDA": 0.659, "PBE0": 0.667, "ωB97M-V": 0.668, "Hartree–Fock": 0.671, "MP2": 0.671, "CCSD(T)": 0.67}, {"member": "Na", "r²SCAN": 0.797, "LDA": 0.775, "PBE0": 0.795, "ωB97M-V": 0.788, "Hartree–Fock": 0.833, "MP2": 0.8, "CCSD(T)": 0.793}, {"member": "Mg", "r²SCAN": 0.856, "LDA": 0.85, "PBE0": 0.859, "ωB97M-V": 0.861, "Hartree–Fock": 0.872, "MP2": 0.862, "CCSD(T)": 0.861}, {"member": "Al", "r²SCAN": 0.84, "LDA": 0.832, "PBE0": 0.84, "ωB97M-V": 0.835, "Hartree–Fock": 0.856, "MP2": 0.839, "CCSD(T)": 0.835}, {"member": "Si", "r²SCAN": 0.822, "LDA": 0.817, "PBE0": 0.823, "ωB97M-V": 0.819, "Hartree–Fock": 0.837, "MP2": 0.823, "CCSD(T)": 0.821}, {"member": "P", "r²SCAN": 0.8, "LDA": 0.796, "PBE0": 0.802, "ωB97M-V": 0.799, "Hartree–Fock": 0.815, "MP2": 0.804, "CCSD(T)": 0.802}, {"member": "S", "r²SCAN": 0.774, "LDA": 0.769, "PBE0": 0.775, "ωB97M-V": 0.772, "Hartree–Fock": 0.788, "MP2": 0.774, "CCSD(T)": 0.774}, {"member": "Cl", "r²SCAN": 0.746, "LDA": 0.741, "PBE0": 0.747, "ωB97M-V": 0.745, "Hartree–Fock": 0.76, "MP2": 0.745, "CCSD(T)": 0.745}, {"member": "Ar", "r²SCAN": 0.894, "LDA": 0.881, "PBE0": 0.892, "ωB97M-V": 0.894, "Hartree–Fock": 0.904, "MP2": 0.893, "CCSD(T)": 0.89}, {"member": "K", "r²SCAN": 0.953, "LDA": 0.936, "PBE0": 0.956, "ωB97M-V": 0.955, "Hartree–Fock": 1.001, "MP2": 0.967, "CCSD(T)": 0.96}, {"member": "Ca", "r²SCAN": 0.925, "LDA": 0.917, "PBE0": 0.933, "ωB97M-V": 0.939, "Hartree–Fock": 0.978, "MP2": 0.952, "CCSD(T)": 0.949}, {"member": "Sc", "r²SCAN": 0.877, "LDA": 0.862, "PBE0": 0.874, "ωB97M-V": 0.87, "Hartree–Fock": 0.904, "MP2": 0.876, "CCSD(T)": 0.874}, {"member": "Ti", "r²SCAN": 0.871, "LDA": 0.849, "PBE0": 0.864, "ωB97M-V": 0.863, "Hartree–Fock": 0.907, "MP2": 0.866, "CCSD(T)": 0.866}, {"member": "V", "r²SCAN": 0.847, "LDA": 0.836, "PBE0": 0.848, "ωB97M-V": 0.85, "Hartree–Fock": 0.892, "MP2": 0.848, "CCSD(T)": 0.852}, {"member": "Cr", "r²SCAN": 0.845, "LDA": 0.833, "PBE0": 0.847, "ωB97M-V": 0.845, "Hartree–Fock": 0.885, "MP2": 0.847, "CCSD(T)": 0.847}, {"member": "Mn", "r²SCAN": 0.83, "LDA": 0.817, "PBE0": 0.833, "ωB97M-V": 0.833, "Hartree–Fock": 0.886, "MP2": 0.836, "CCSD(T)": 0.84}, {"member": "Fe", "r²SCAN": 0.806, "LDA": 0.79, "PBE0": 0.807, "ωB97M-V": 0.807, "Hartree–Fock": 0.86, "MP2": 0.804, "CCSD(T)": 0.81}, {"member": "Co", "r²SCAN": 0.791, "LDA": 0.772, "PBE0": 0.789, "ωB97M-V": 0.791, "Hartree–Fock": 0.847, "MP2": 0.784, "CCSD(T)": 0.789}, {"member": "Ni", "r²SCAN": 0.77, "LDA": 0.761, "PBE0": 0.771, "ωB97M-V": 0.771, "Hartree–Fock": 0.819, "MP2": 0.766, "CCSD(T)": 0.77}, {"member": "Cu", "r²SCAN": 0.769, "LDA": 0.762, "PBE0": 0.773, "ωB97M-V": 0.771, "Hartree–Fock": 0.797, "MP2": 0.774, "CCSD(T)": 0.771}, {"member": "Zn", "r²SCAN": 0.84, "LDA": 0.838, "PBE0": 0.846, "ωB97M-V": 0.845, "Hartree–Fock": 0.858, "MP2": 0.846, "CCSD(T)": 0.847}, {"member": "Ga", "r²SCAN": 0.855, "LDA": 0.848, "PBE0": 0.859, "ωB97M-V": 0.855, "Hartree–Fock": 0.878, "MP2": 0.856, "CCSD(T)": 0.855}, {"member": "Ge", "r²SCAN": 0.863, "LDA": 0.857, "PBE0": 0.867, "ωB97M-V": 0.864, "Hartree–Fock": 0.885, "MP2": 0.866, "CCSD(T)": 0.865}, {"member": "As", "r²SCAN": 0.862, "LDA": 0.856, "PBE0": 0.865, "ωB97M-V": 0.864, "Hartree–Fock": 0.883, "MP2": 0.866, "CCSD(T)": 0.865}, {"member": "Se", "r²SCAN": 0.852, "LDA": 0.845, "PBE0": 0.854, "ωB97M-V": 0.852, "Hartree–Fock": 0.87, "MP2": 0.852, "CCSD(T)": 0.853}, {"member": "Br", "r²SCAN": 0.836, "LDA": 0.83, "PBE0": 0.838, "ωB97M-V": 0.837, "Hartree–Fock": 0.853, "MP2": 0.835, "CCSD(T)": 0.836}, {"member": "Kr", "r²SCAN": 0.991, "LDA": 0.976, "PBE0": 0.99, "ωB97M-V": 0.992, "Hartree–Fock": 1.006, "MP2": 0.989, "CCSD(T)": 0.987}, {"member": "Rb", "r²SCAN": 1.048, "LDA": 1.032, "PBE0": 1.05, "ωB97M-V": 1.05, "Hartree–Fock": 1.09, "MP2": 1.057, "CCSD(T)": 1.052}, {"member": "Sr", "r²SCAN": 1.033, "LDA": 1.029, "PBE0": 1.039, "ωB97M-V": 1.047, "Hartree–Fock": 1.074, "MP2": 1.053, "CCSD(T)": 1.05}, {"member": "Y", "r²SCAN": 0.986, "LDA": 0.972, "PBE0": 0.982, "ωB97M-V": 0.979, "Hartree–Fock": 1.005, "MP2": 0.981, "CCSD(T)": 0.98}, {"member": "Zr", "r²SCAN": 0.971, "LDA": 0.954, "PBE0": 0.965, "ωB97M-V": 0.963, "Hartree–Fock": 0.995, "MP2": 0.965, "CCSD(T)": 0.965}, {"member": "Nb", "r²SCAN": 0.949, "LDA": 0.94, "PBE0": 0.949, "ωB97M-V": 0.949, "Hartree–Fock": 0.977, "MP2": 0.949, "CCSD(T)": 0.948}, {"member": "Mo", "r²SCAN": 0.94, "LDA": 0.931, "PBE0": 0.94, "ωB97M-V": 0.94, "Hartree–Fock": 0.971, "MP2": 0.941, "CCSD(T)": 0.941}, {"member": "Ru", "r²SCAN": 0.892, "LDA": 0.878, "PBE0": 0.891, "ωB97M-V": 0.889, "Hartree–Fock": 0.923, "MP2": 0.886, "CCSD(T)": 0.89}, {"member": "Rh", "r²SCAN": 0.874, "LDA": 0.863, "PBE0": 0.874, "ωB97M-V": 0.873, "Hartree–Fock": 0.902, "MP2": 0.87, "CCSD(T)": 0.873}, {"member": "Pd", "r²SCAN": 0.868, "LDA": 0.864, "PBE0": 0.872, "ωB97M-V": 0.876, "Hartree–Fock": 0.885, "MP2": 0.872, "CCSD(T)": 0.87}, {"member": "Ag", "r²SCAN": 0.885, "LDA": 0.876, "PBE0": 0.888, "ωB97M-V": 0.887, "Hartree–Fock": 0.912, "MP2": 0.882, "CCSD(T)": 0.883}, {"member": "Cd", "r²SCAN": 0.954, "LDA": 0.949, "PBE0": 0.959, "ωB97M-V": 0.957, "Hartree–Fock": 0.972, "MP2": 0.958, "CCSD(T)": 0.958}, {"member": "In", "r²SCAN": 0.971, "LDA": 0.96, "PBE0": 0.973, "ωB97M-V": 0.97, "Hartree–Fock": 0.995, "MP2": 0.969, "CCSD(T)": 0.968}, {"member": "Sn", "r²SCAN": 0.982, "LDA": 0.972, "PBE0": 0.984, "ωB97M-V": 0.981, "Hartree–Fock": 1.005, "MP2": 0.982, "CCSD(T)": 0.98}, {"member": "Sb", "r²SCAN": 0.984, "LDA": 0.975, "PBE0": 0.986, "ωB97M-V": 0.984, "Hartree–Fock": 1.007, "MP2": 0.986, "CCSD(T)": 0.984}, {"member": "Te", "r²SCAN": 0.977, "LDA": 0.967, "PBE0": 0.978, "ωB97M-V": 0.976, "Hartree–Fock": 0.997, "MP2": 0.975, "CCSD(T)": 0.975}, {"member": "I", "r²SCAN": 0.965, "LDA": 0.956, "PBE0": 0.965, "ωB97M-V": 0.965, "Hartree–Fock": 0.983, "MP2": 0.96, "CCSD(T)": 0.962}, {"member": "Xe", "r²SCAN": 1.113, "LDA": 1.099, "PBE0": 1.114, "ωB97M-V": 1.118, "Hartree–Fock": 1.137, "MP2": 1.113, "CCSD(T)": 1.11}, {"member": "Cs", "r²SCAN": 1.135, "LDA": 1.126, "PBE0": 1.138, "ωB97M-V": 1.141, "Hartree–Fock": 1.173, "MP2": 1.148, "CCSD(T)": 1.141}, {"member": "Ba", "r²SCAN": 1.094, "LDA": 1.092, "PBE0": 1.1, "ωB97M-V": 1.105, "Hartree–Fock": 1.131, "MP2": 1.114, "CCSD(T)": 1.109}, {"member": "La", "r²SCAN": 1.051, "LDA": 1.033, "PBE0": 1.048, "ωB97M-V": 1.04, "Hartree–Fock": 1.085, "MP2": 1.051, "CCSD(T)": 1.049}, {"member": "Lu", "r²SCAN": 0.977, "LDA": 0.967, "PBE0": 0.979, "ωB97M-V": 0.977, "Hartree–Fock": 1.004, "MP2": 0.972, "CCSD(T)": 0.976}, {"member": "Hf", "r²SCAN": 0.976, "LDA": 0.964, "PBE0": 0.977, "ωB97M-V": 0.975, "Hartree–Fock": 1.006, "MP2": 0.968, "CCSD(T)": 0.971}, {"member": "Ta", "r²SCAN": 0.969, "LDA": 0.956, "PBE0": 0.968, "ωB97M-V": 0.968, "Hartree–Fock": 0.999, "MP2": 0.962, "CCSD(T)": 0.964}, {"member": "W", "r²SCAN": 0.961, "LDA": 0.953, "PBE0": 0.964, "ωB97M-V": 0.96, "Hartree–Fock": 0.993, "MP2": 0.96, "CCSD(T)": 0.96}, {"member": "Re", "r²SCAN": 0.953, "LDA": 0.945, "PBE0": 0.955, "ωB97M-V": 0.956, "Hartree–Fock": 0.985, "MP2": 0.954, "CCSD(T)": 0.956}, {"member": "Os", "r²SCAN": 0.933, "LDA": 0.923, "PBE0": 0.934, "ωB97M-V": 0.934, "Hartree–Fock": 0.961, "MP2": 0.93, "CCSD(T)": 0.933}, {"member": "Ir", "r²SCAN": 0.915, "LDA": 0.903, "PBE0": 0.915, "ωB97M-V": 0.915, "Hartree–Fock": 0.943, "MP2": 0.909, "CCSD(T)": 0.913}, {"member": "Pt", "r²SCAN": 0.904, "LDA": 0.896, "PBE0": 0.906, "ωB97M-V": 0.906, "Hartree–Fock": 0.928, "MP2": 0.899, "CCSD(T)": 0.902}, {"member": "Au", "r²SCAN": 0.906, "LDA": 0.9, "PBE0": 0.91, "ωB97M-V": 0.911, "Hartree–Fock": 0.931, "MP2": 0.901, "CCSD(T)": 0.904}, {"member": "Hg", "r²SCAN": 0.986, "LDA": 0.982, "PBE0": 0.99, "ωB97M-V": 0.988, "Hartree–Fock": 1.0, "MP2": 0.989, "CCSD(T)": 0.989}, {"member": "Pb", "r²SCAN": 1.02, "LDA": 1.009, "PBE0": 1.02, "ωB97M-V": 1.018, "Hartree–Fock": 1.043, "MP2": 1.019, "CCSD(T)": 1.017}, {"member": "Bi", "r²SCAN": 1.027, "LDA": 1.016, "PBE0": 1.028, "ωB97M-V": 1.026, "Hartree–Fock": 1.05, "MP2": 1.028, "CCSD(T)": 1.026}], "agreement": {"margin": 0.005, "all methods but Hartree–Fock": {"on_each_member's_sign": {"agree": 67, "disagree": 0}, "on_each_pair's_order": {"agree": 2104, "disagree": 11, "too_close_to_tell": 96}}, "all methods": {"on_each_member's_sign": {"agree": 67, "disagree": 0}, "on_each_pair's_order": {"agree": 2047, "disagree": 46, "too_close_to_tell": 118}}, "LDA against r²SCAN": {"on_each_member's_sign": {"agree": 67, "disagree": 0}, "on_each_pair's_order": {"agree": 2132, "disagree": 3, "too_close_to_tell": 76}, "mean_difference": -0.00919, "mean_absolute_difference_as_percent_of_the_mean_size": 1.1, "mean_absolute_difference_in_changes_between_members_as_percent_of_their_mean_size": 3.4}, "PBE0 against r²SCAN": {"on_each_member's_sign": {"agree": 67, "disagree": 0}, "on_each_pair's_order": {"agree": 2141, "disagree": 0, "too_close_to_tell": 70}, "mean_difference": 0.00122, "mean_absolute_difference_as_percent_of_the_mean_size": 0.3, "mean_absolute_difference_in_changes_between_members_as_percent_of_their_mean_size": 1.7}, "ωB97M-V against r²SCAN": {"on_each_member's_sign": {"agree": 67, "disagree": 0}, "on_each_pair's_order": {"agree": 2136, "disagree": 2, "too_close_to_tell": 73}, "mean_difference": 0.000269, "mean_absolute_difference_as_percent_of_the_mean_size": 0.3, "mean_absolute_difference_in_changes_between_members_as_percent_of_their_mean_size": 2.8}, "MP2 against r²SCAN": {"on_each_member's_sign": {"agree": 67, "disagree": 0}, "on_each_pair's_order": {"agree": 2125, "disagree": 4, "too_close_to_tell": 82}, "mean_difference": 0.00115, "mean_absolute_difference_as_percent_of_the_mean_size": 0.5, "mean_absolute_difference_in_changes_between_members_as_percent_of_their_mean_size": 3.8}, "CCSD(T) against r²SCAN": {"on_each_member's_sign": {"agree": 67, "disagree": 0}, "on_each_pair's_order": {"agree": 2131, "disagree": 2, "too_close_to_tell": 78}, "mean_difference": 0.000761, "mean_absolute_difference_as_percent_of_the_mean_size": 0.4, "mean_absolute_difference_in_changes_between_members_as_percent_of_their_mean_size": 3.1}, "Hartree–Fock against r²SCAN": {"on_each_member's_sign": {"agree": 67, "disagree": 0}, "on_each_pair's_order": {"agree": 2083, "disagree": 28, "too_close_to_tell": 100}, "mean_difference": 0.0257, "mean_absolute_difference_as_percent_of_the_mean_size": 3.0, "mean_absolute_difference_in_changes_between_members_as_percent_of_their_mean_size": 8.5}}}, {"quantity": "the closest approach at 100 eV, in Å", "methods_and_checks": ["All-electron calculations in PySCF, spin-unrestricted, with scalar relativity (spin-free X2C), Gaussian nuclei, density fitting and no spin–orbit coupling. The basis is Dyall's uncontracted all-electron triple-zeta one, to which we added even-tempered diffuse functions, and d and f functions in its gaps. It has no counterpoise correction. Of the functionals, r²SCAN is the main one, and only ωB97M-V has a term for dispersion. At each distance r²SCAN searched the spins and the numbers of filled σ, π, δ and φ orbitals, in the like double-zeta basis, with real orbitals and the symmetry C2v. It moved one electron at a time, tried the neighbouring distances' configurations and orbitals, and tried opposite spins on the two atoms. The other methods ranked up to twelve of its configurations within 2 eV of its lowest, in that basis. Its own lowest few and each of theirs were then run in the triple-zeta basis, where each method gives its lowest. They all start from r²SCAN's orbitals, so they can miss a state that it puts higher or lacks, as where Hartree–Fock would part the two spins further, or slide into another of the same symmetry. No solution's stability was tested, so one may be a saddle point, and too high. For each free atom, up to eight within 2 eV were run in every method. A d-block atom was also run from every high-spin filling of its s and d orbitals, and of their hybrids. Under about 100 eV, Hartree–Fock then made a like search of its own for the pair, and gives the lower of its two results. MP2 and CCSD(T) weren't run on that search's states. The turning point of a head-on collision with that energy in the centre-of-mass frame, by interpolating each method's energies. MP2 and CCSD(T) freeze the inner shells of heavy pairs. Hartree–Fock has no correlation, so it's also tallied apart. Pairs of noble gases missed our check against 26 curves of 14 pairs, which were fitted to the scattering of fast beams between 1954 and 1974, and mostly come from one review (Leonas, Sov. Phys. Usp. 15, 266 (1973)). At the middles of those curves, from 0.4 to 78 eV, r²SCAN's closest approach is off by a mean 5.4% (the mark was 5%, the signed mean is +3.7% and the worst 13%), CCSD(T)'s by 5.4% and the ZBL formula's by 9.7%. In its changes between pairs, of a mean 0.61 Å, r²SCAN is off by 21% (the mark was a third), with the right sign in 219 of the 222 over 0.1 Å. Other pairs are unchecked."], "members": [{"member": "H", "r²SCAN": 0.096, "LDA": 0.097, "PBE0": 0.097, "ωB97M-V": 0.096, "Hartree–Fock": 0.097, "MP2": 0.097, "CCSD(T)": 0.096}, {"member": "He", "r²SCAN": 0.15, "LDA": 0.151, "PBE0": 0.15, "ωB97M-V": 0.15, "Hartree–Fock": 0.15, "MP2": 0.15, "CCSD(T)": 0.15}, {"member": "Li", "r²SCAN": 0.193, "LDA": 0.194, "PBE0": 0.193, "ωB97M-V": 0.193, "Hartree–Fock": 0.194, "MP2": 0.194, "CCSD(T)": 0.193}, {"member": "B", "r²SCAN": 0.267, "LDA": 0.266, "PBE0": 0.267, "ωB97M-V": 0.266, "Hartree–Fock": 0.269, "MP2": 0.267, "CCSD(T)": 0.267}, {"member": "C", "r²SCAN": 0.284, "LDA": 0.284, "PBE0": 0.285, "ωB97M-V": 0.284, "Hartree–Fock": 0.286, "MP2": 0.285, "CCSD(T)": 0.285}, {"member": "N", "r²SCAN": 0.293, "LDA": 0.293, "PBE0": 0.293, "ωB97M-V": 0.293, "Hartree–Fock": 0.295, "MP2": 0.293, "CCSD(T)": 0.293}, {"member": "O", "r²SCAN": 0.295, "LDA": 0.295, "PBE0": 0.295, "ωB97M-V": 0.295, "Hartree–Fock": 0.297, "MP2": 0.295, "CCSD(T)": 0.296}, {"member": "F", "r²SCAN": 0.294, "LDA": 0.294, "PBE0": 0.295, "ωB97M-V": 0.294, "Hartree–Fock": 0.296, "MP2": 0.294, "CCSD(T)": 0.294}, {"member": "Ne", "r²SCAN": 0.311, "LDA": 0.311, "PBE0": 0.311, "ωB97M-V": 0.311, "Hartree–Fock": 0.311, "MP2": 0.311, "CCSD(T)": 0.311}, {"member": "Na", "r²SCAN": 0.324, "LDA": 0.324, "PBE0": 0.324, "ωB97M-V": 0.323, "Hartree–Fock": 0.325, "MP2": 0.324, "CCSD(T)": 0.323}, {"member": "Mg", "r²SCAN": 0.343, "LDA": 0.343, "PBE0": 0.344, "ωB97M-V": 0.344, "Hartree–Fock": 0.344, "MP2": 0.344, "CCSD(T)": 0.343}, {"member": "Al", "r²SCAN": 0.364, "LDA": 0.363, "PBE0": 0.364, "ωB97M-V": 0.364, "Hartree–Fock": 0.365, "MP2": 0.364, "CCSD(T)": 0.364}, {"member": "Si", "r²SCAN": 0.384, "LDA": 0.383, "PBE0": 0.384, "ωB97M-V": 0.384, "Hartree–Fock": 0.386, "MP2": 0.384, "CCSD(T)": 0.384}, {"member": "P", "r²SCAN": 0.401, "LDA": 0.4, "PBE0": 0.401, "ωB97M-V": 0.401, "Hartree–Fock": 0.404, "MP2": 0.402, "CCSD(T)": 0.401}, {"member": "S", "r²SCAN": 0.411, "LDA": 0.409, "PBE0": 0.411, "ωB97M-V": 0.41, "Hartree–Fock": 0.414, "MP2": 0.411, "CCSD(T)": 0.411}, {"member": "Cl", "r²SCAN": 0.415, "LDA": 0.414, "PBE0": 0.415, "ωB97M-V": 0.415, "Hartree–Fock": 0.418, "MP2": 0.415, "CCSD(T)": 0.415}, {"member": "Ar", "r²SCAN": 0.436, "LDA": 0.434, "PBE0": 0.436, "ωB97M-V": 0.436, "Hartree–Fock": 0.437, "MP2": 0.436, "CCSD(T)": 0.435}, {"member": "K", "r²SCAN": 0.443, "LDA": 0.441, "PBE0": 0.443, "ωB97M-V": 0.442, "Hartree–Fock": 0.446, "MP2": 0.444, "CCSD(T)": 0.443}, {"member": "Ca", "r²SCAN": 0.443, "LDA": 0.442, "PBE0": 0.444, "ωB97M-V": 0.444, "Hartree–Fock": 0.447, "MP2": 0.445, "CCSD(T)": 0.445}, {"member": "Sc", "r²SCAN": 0.441, "LDA": 0.439, "PBE0": 0.44, "ωB97M-V": 0.44, "Hartree–Fock": 0.442, "MP2": 0.44, "CCSD(T)": 0.44}, {"member": "Ti", "r²SCAN": 0.438, "LDA": 0.436, "PBE0": 0.438, "ωB97M-V": 0.438, "Hartree–Fock": 0.441, "MP2": 0.438, "CCSD(T)": 0.438}, {"member": "V", "r²SCAN": 0.436, "LDA": 0.435, "PBE0": 0.435, "ωB97M-V": 0.435, "Hartree–Fock": 0.438, "MP2": 0.435, "CCSD(T)": 0.436}, {"member": "Cr", "r²SCAN": 0.434, "LDA": 0.434, "PBE0": 0.434, "ωB97M-V": 0.434, "Hartree–Fock": 0.436, "MP2": 0.434, "CCSD(T)": 0.434}, {"member": "Mn", "r²SCAN": 0.432, "LDA": 0.431, "PBE0": 0.432, "ωB97M-V": 0.431, "Hartree–Fock": 0.434, "MP2": 0.432, "CCSD(T)": 0.432}, {"member": "Fe", "r²SCAN": 0.427, "LDA": 0.425, "PBE0": 0.426, "ωB97M-V": 0.427, "Hartree–Fock": 0.429, "MP2": 0.426, "CCSD(T)": 0.427}, {"member": "Co", "r²SCAN": 0.423, "LDA": 0.421, "PBE0": 0.422, "ωB97M-V": 0.423, "Hartree–Fock": 0.425, "MP2": 0.422, "CCSD(T)": 0.422}, {"member": "Ni", "r²SCAN": 0.42, "LDA": 0.419, "PBE0": 0.419, "ωB97M-V": 0.419, "Hartree–Fock": 0.422, "MP2": 0.419, "CCSD(T)": 0.419}, {"member": "Cu", "r²SCAN": 0.418, "LDA": 0.418, "PBE0": 0.418, "ωB97M-V": 0.418, "Hartree–Fock": 0.419, "MP2": 0.419, "CCSD(T)": 0.418}, {"member": "Zn", "r²SCAN": 0.428, "LDA": 0.428, "PBE0": 0.428, "ωB97M-V": 0.428, "Hartree–Fock": 0.427, "MP2": 0.429, "CCSD(T)": 0.428}, {"member": "Ga", "r²SCAN": 0.435, "LDA": 0.435, "PBE0": 0.436, "ωB97M-V": 0.436, "Hartree–Fock": 0.435, "MP2": 0.436, "CCSD(T)": 0.435}, {"member": "Ge", "r²SCAN": 0.444, "LDA": 0.444, "PBE0": 0.444, "ωB97M-V": 0.444, "Hartree–Fock": 0.444, "MP2": 0.444, "CCSD(T)": 0.443}, {"member": "As", "r²SCAN": 0.454, "LDA": 0.453, "PBE0": 0.454, "ωB97M-V": 0.454, "Hartree–Fock": 0.456, "MP2": 0.454, "CCSD(T)": 0.454}, {"member": "Se", "r²SCAN": 0.462, "LDA": 0.461, "PBE0": 0.462, "ωB97M-V": 0.462, "Hartree–Fock": 0.465, "MP2": 0.462, "CCSD(T)": 0.462}, {"member": "Br", "r²SCAN": 0.468, "LDA": 0.467, "PBE0": 0.469, "ωB97M-V": 0.469, "Hartree–Fock": 0.471, "MP2": 0.468, "CCSD(T)": 0.468}, {"member": "Kr", "r²SCAN": 0.493, "LDA": 0.491, "PBE0": 0.493, "ωB97M-V": 0.493, "Hartree–Fock": 0.495, "MP2": 0.493, "CCSD(T)": 0.493}, {"member": "Rb", "r²SCAN": 0.507, "LDA": 0.505, "PBE0": 0.507, "ωB97M-V": 0.506, "Hartree–Fock": 0.51, "MP2": 0.506, "CCSD(T)": 0.506}, {"member": "Sr", "r²SCAN": 0.516, "LDA": 0.515, "PBE0": 0.516, "ωB97M-V": 0.516, "Hartree–Fock": 0.519, "MP2": 0.517, "CCSD(T)": 0.517}, {"member": "Y", "r²SCAN": 0.519, "LDA": 0.517, "PBE0": 0.518, "ωB97M-V": 0.518, "Hartree–Fock": 0.521, "MP2": 0.518, "CCSD(T)": 0.518}, {"member": "Zr", "r²SCAN": 0.52, "LDA": 0.518, "PBE0": 0.519, "ωB97M-V": 0.519, "Hartree–Fock": 0.523, "MP2": 0.52, "CCSD(T)": 0.52}, {"member": "Nb", "r²SCAN": 0.519, "LDA": 0.518, "PBE0": 0.519, "ωB97M-V": 0.519, "Hartree–Fock": 0.522, "MP2": 0.519, "CCSD(T)": 0.519}, {"member": "Mo", "r²SCAN": 0.519, "LDA": 0.518, "PBE0": 0.519, "ωB97M-V": 0.519, "Hartree–Fock": 0.522, "MP2": 0.519, "CCSD(T)": 0.519}, {"member": "Ru", "r²SCAN": 0.513, "LDA": 0.511, "PBE0": 0.512, "ωB97M-V": 0.512, "Hartree–Fock": 0.515, "MP2": 0.512, "CCSD(T)": 0.512}, {"member": "Rh", "r²SCAN": 0.509, "LDA": 0.508, "PBE0": 0.509, "ωB97M-V": 0.509, "Hartree–Fock": 0.512, "MP2": 0.509, "CCSD(T)": 0.509}, {"member": "Pd", "r²SCAN": 0.507, "LDA": 0.507, "PBE0": 0.508, "ωB97M-V": 0.508, "Hartree–Fock": 0.508, "MP2": 0.508, "CCSD(T)": 0.507}, {"member": "Ag", "r²SCAN": 0.508, "LDA": 0.508, "PBE0": 0.509, "ωB97M-V": 0.508, "Hartree–Fock": 0.51, "MP2": 0.508, "CCSD(T)": 0.508}, {"member": "Cd", "r²SCAN": 0.517, "LDA": 0.517, "PBE0": 0.517, "ωB97M-V": 0.517, "Hartree–Fock": 0.517, "MP2": 0.517, "CCSD(T)": 0.517}, {"member": "In", "r²SCAN": 0.521, "LDA": 0.521, "PBE0": 0.522, "ωB97M-V": 0.522, "Hartree–Fock": 0.523, "MP2": 0.521, "CCSD(T)": 0.521}, {"member": "Sn", "r²SCAN": 0.527, "LDA": 0.526, "PBE0": 0.527, "ωB97M-V": 0.527, "Hartree–Fock": 0.528, "MP2": 0.526, "CCSD(T)": 0.526}, {"member": "Sb", "r²SCAN": 0.534, "LDA": 0.533, "PBE0": 0.534, "ωB97M-V": 0.534, "Hartree–Fock": 0.536, "MP2": 0.534, "CCSD(T)": 0.534}, {"member": "Te", "r²SCAN": 0.54, "LDA": 0.538, "PBE0": 0.539, "ωB97M-V": 0.539, "Hartree–Fock": 0.542, "MP2": 0.539, "CCSD(T)": 0.539}, {"member": "I", "r²SCAN": 0.544, "LDA": 0.543, "PBE0": 0.544, "ωB97M-V": 0.544, "Hartree–Fock": 0.547, "MP2": 0.543, "CCSD(T)": 0.544}, {"member": "Xe", "r²SCAN": 0.568, "LDA": 0.566, "PBE0": 0.568, "ωB97M-V": 0.568, "Hartree–Fock": 0.57, "MP2": 0.567, "CCSD(T)": 0.567}, {"member": "Cs", "r²SCAN": 0.58, "LDA": 0.578, "PBE0": 0.58, "ωB97M-V": 0.58, "Hartree–Fock": 0.585, "MP2": 0.58, "CCSD(T)": 0.58}, {"member": "Ba", "r²SCAN": 0.582, "LDA": 0.581, "PBE0": 0.583, "ωB97M-V": 0.584, "Hartree–Fock": 0.59, "MP2": 0.586, "CCSD(T)": 0.586}, {"member": "La", "r²SCAN": 0.574, "LDA": 0.571, "PBE0": 0.574, "ωB97M-V": 0.573, "Hartree–Fock": 0.583, "MP2": 0.576, "CCSD(T)": 0.576}, {"member": "Lu", "r²SCAN": 0.537, "LDA": 0.536, "PBE0": 0.537, "ωB97M-V": 0.537, "Hartree–Fock": 0.538, "MP2": 0.536, "CCSD(T)": 0.536}, {"member": "Hf", "r²SCAN": 0.54, "LDA": 0.539, "PBE0": 0.54, "ωB97M-V": 0.54, "Hartree–Fock": 0.542, "MP2": 0.538, "CCSD(T)": 0.539}, {"member": "Ta", "r²SCAN": 0.542, "LDA": 0.541, "PBE0": 0.542, "ωB97M-V": 0.542, "Hartree–Fock": 0.544, "MP2": 0.541, "CCSD(T)": 0.541}, {"member": "W", "r²SCAN": 0.544, "LDA": 0.543, "PBE0": 0.545, "ωB97M-V": 0.544, "Hartree–Fock": 0.547, "MP2": 0.543, "CCSD(T)": 0.543}, {"member": "Re", "r²SCAN": 0.545, "LDA": 0.545, "PBE0": 0.546, "ωB97M-V": 0.546, "Hartree–Fock": 0.549, "MP2": 0.545, "CCSD(T)": 0.545}, {"member": "Os", "r²SCAN": 0.545, "LDA": 0.544, "PBE0": 0.545, "ωB97M-V": 0.545, "Hartree–Fock": 0.548, "MP2": 0.544, "CCSD(T)": 0.544}, {"member": "Ir", "r²SCAN": 0.544, "LDA": 0.542, "PBE0": 0.544, "ωB97M-V": 0.544, "Hartree–Fock": 0.547, "MP2": 0.543, "CCSD(T)": 0.543}, {"member": "Pt", "r²SCAN": 0.543, "LDA": 0.542, "PBE0": 0.544, "ωB97M-V": 0.543, "Hartree–Fock": 0.546, "MP2": 0.542, "CCSD(T)": 0.543}, {"member": "Au", "r²SCAN": 0.545, "LDA": 0.544, "PBE0": 0.545, "ωB97M-V": 0.545, "Hartree–Fock": 0.547, "MP2": 0.544, "CCSD(T)": 0.544}, {"member": "Hg", "r²SCAN": 0.556, "LDA": 0.556, "PBE0": 0.556, "ωB97M-V": 0.556, "Hartree–Fock": 0.557, "MP2": 0.556, "CCSD(T)": 0.556}, {"member": "Pb", "r²SCAN": 0.567, "LDA": 0.566, "PBE0": 0.567, "ωB97M-V": 0.567, "Hartree–Fock": 0.568, "MP2": 0.567, "CCSD(T)": 0.567}, {"member": "Bi", "r²SCAN": 0.574, "LDA": 0.573, "PBE0": 0.574, "ωB97M-V": 0.574, "Hartree–Fock": 0.577, "MP2": 0.574, "CCSD(T)": 0.574}], "agreement": {"margin": 0.005, "all methods but Hartree–Fock": {"on_each_member's_sign": {"agree": 67, "disagree": 0}, "on_each_pair's_order": {"agree": 2075, "disagree": 0, "too_close_to_tell": 136}}, "all methods": {"on_each_member's_sign": {"agree": 67, "disagree": 0}, "on_each_pair's_order": {"agree": 2071, "disagree": 0, "too_close_to_tell": 140}}, "LDA against r²SCAN": {"on_each_member's_sign": {"agree": 67, "disagree": 0}, "on_each_pair's_order": {"agree": 2080, "disagree": 0, "too_close_to_tell": 131}, "mean_difference": -0.00091, "mean_absolute_difference_as_percent_of_the_mean_size": 0.2, "mean_absolute_difference_in_changes_between_members_as_percent_of_their_mean_size": 0.8}, "PBE0 against r²SCAN": {"on_each_member's_sign": {"agree": 67, "disagree": 0}, "on_each_pair's_order": {"agree": 2084, "disagree": 0, "too_close_to_tell": 127}, "mean_difference": 7.46e-05, "mean_absolute_difference_as_percent_of_the_mean_size": 0.1, "mean_absolute_difference_in_changes_between_members_as_percent_of_their_mean_size": 0.5}, "ωB97M-V against r²SCAN": {"on_each_member's_sign": {"agree": 67, "disagree": 0}, "on_each_pair's_order": {"agree": 2084, "disagree": 0, "too_close_to_tell": 127}, "mean_difference": -7.46e-05, "mean_absolute_difference_as_percent_of_the_mean_size": 0.1, "mean_absolute_difference_in_changes_between_members_as_percent_of_their_mean_size": 0.5}, "MP2 against r²SCAN": {"on_each_member's_sign": {"agree": 67, "disagree": 0}, "on_each_pair's_order": {"agree": 2082, "disagree": 0, "too_close_to_tell": 129}, "mean_difference": -2.99e-05, "mean_absolute_difference_as_percent_of_the_mean_size": 0.1, "mean_absolute_difference_in_changes_between_members_as_percent_of_their_mean_size": 0.8}, "CCSD(T) against r²SCAN": {"on_each_member's_sign": {"agree": 67, "disagree": 0}, "on_each_pair's_order": {"agree": 2082, "disagree": 0, "too_close_to_tell": 129}, "mean_difference": -0.000119, "mean_absolute_difference_as_percent_of_the_mean_size": 0.1, "mean_absolute_difference_in_changes_between_members_as_percent_of_their_mean_size": 0.6}, "Hartree–Fock against r²SCAN": {"on_each_member's_sign": {"agree": 67, "disagree": 0}, "on_each_pair's_order": {"agree": 2081, "disagree": 0, "too_close_to_tell": 130}, "mean_difference": 0.00219, "mean_absolute_difference_as_percent_of_the_mean_size": 0.5, "mean_absolute_difference_in_changes_between_members_as_percent_of_their_mean_size": 1.3}}}, {"quantity": "the closest approach at 100 eV less the ZBL formula's, in % of that", "methods_and_checks": ["All-electron calculations in PySCF, spin-unrestricted, with scalar relativity (spin-free X2C), Gaussian nuclei, density fitting and no spin–orbit coupling. The basis is Dyall's uncontracted all-electron triple-zeta one, to which we added even-tempered diffuse functions, and d and f functions in its gaps. It has no counterpoise correction. Of the functionals, r²SCAN is the main one, and only ωB97M-V has a term for dispersion. At each distance r²SCAN searched the spins and the numbers of filled σ, π, δ and φ orbitals, in the like double-zeta basis, with real orbitals and the symmetry C2v. It moved one electron at a time, tried the neighbouring distances' configurations and orbitals, and tried opposite spins on the two atoms. The other methods ranked up to twelve of its configurations within 2 eV of its lowest, in that basis. Its own lowest few and each of theirs were then run in the triple-zeta basis, where each method gives its lowest. They all start from r²SCAN's orbitals, so they can miss a state that it puts higher or lacks, as where Hartree–Fock would part the two spins further, or slide into another of the same symmetry. No solution's stability was tested, so one may be a saddle point, and too high. For each free atom, up to eight within 2 eV were run in every method. A d-block atom was also run from every high-spin filling of its s and d orbitals, and of their hybrids. Under about 100 eV, Hartree–Fock then made a like search of its own for the pair, and gives the lower of its two results. MP2 and CCSD(T) weren't run on that search's states. The turning point of a head-on collision with that energy in the centre-of-mass frame, by interpolating each method's energies. MP2 and CCSD(T) freeze the inner shells of heavy pairs. Hartree–Fock has no correlation, so it's also tallied apart. Pairs of noble gases missed our check against 26 curves of 14 pairs, which were fitted to the scattering of fast beams between 1954 and 1974, and mostly come from one review (Leonas, Sov. Phys. Usp. 15, 266 (1973)). At the middles of those curves, from 0.4 to 78 eV, r²SCAN's closest approach is off by a mean 5.4% (the mark was 5%, the signed mean is +3.7% and the worst 13%), CCSD(T)'s by 5.4% and the ZBL formula's by 9.7%. In its changes between pairs, of a mean 0.61 Å, r²SCAN is off by 21% (the mark was a third), with the right sign in 219 of the 222 over 0.1 Å. Other pairs are unchecked."], "members": [{"member": "H", "r²SCAN": 1.2, "LDA": 1.7, "PBE0": 1.4, "ωB97M-V": 1.1, "Hartree–Fock": 2.0, "MP2": 1.4, "CCSD(T)": 1.3}, {"member": "He", "r²SCAN": 0.2, "LDA": 0.6, "PBE0": 0.2, "ωB97M-V": 0.1, "Hartree–Fock": 0.2, "MP2": 0.2, "CCSD(T)": 0.2}, {"member": "Li", "r²SCAN": 2.0, "LDA": 2.1, "PBE0": 2.0, "ωB97M-V": 1.7, "Hartree–Fock": 2.3, "MP2": 2.1, "CCSD(T)": 1.6}, {"member": "B", "r²SCAN": 8.3, "LDA": 7.9, "PBE0": 8.3, "ωB97M-V": 8.0, "Hartree–Fock": 9.1, "MP2": 8.4, "CCSD(T)": 8.2}, {"member": "C", "r²SCAN": 5.8, "LDA": 5.7, "PBE0": 5.9, "ωB97M-V": 5.8, "Hartree–Fock": 6.4, "MP2": 6.0, "CCSD(T)": 6.0}, {"member": "N", "r²SCAN": 1.7, "LDA": 1.6, "PBE0": 1.8, "ωB97M-V": 1.7, "Hartree–Fock": 2.5, "MP2": 1.9, "CCSD(T)": 1.9}, {"member": "O", "r²SCAN": -3.2, "LDA": -3.3, "PBE0": -3.1, "ωB97M-V": -3.1, "Hartree–Fock": -2.5, "MP2": -3.1, "CCSD(T)": -3.0}, {"member": "F", "r²SCAN": -8.1, "LDA": -8.2, "PBE0": -8.0, "ωB97M-V": -8.0, "Hartree–Fock": -7.5, "MP2": -8.1, "CCSD(T)": -8.0}, {"member": "Ne", "r²SCAN": -6.9, "LDA": -6.8, "PBE0": -6.9, "ωB97M-V": -6.8, "Hartree–Fock": -6.9, "MP2": -6.8, "CCSD(T)": -6.8}, {"member": "Na", "r²SCAN": -6.5, "LDA": -6.6, "PBE0": -6.6, "ωB97M-V": -6.7, "Hartree–Fock": -6.3, "MP2": -6.5, "CCSD(T)": -6.6}, {"member": "Mg", "r²SCAN": -4.1, "LDA": -4.1, "PBE0": -4.1, "ωB97M-V": -4.0, "Hartree–Fock": -3.9, "MP2": -4.0, "CCSD(T)": -4.1}, {"member": "Al", "r²SCAN": -1.3, "LDA": -1.5, "PBE0": -1.3, "ωB97M-V": -1.3, "Hartree–Fock": -1.0, "MP2": -1.3, "CCSD(T)": -1.3}, {"member": "Si", "r²SCAN": 1.3, "LDA": 1.1, "PBE0": 1.3, "ωB97M-V": 1.4, "Hartree–Fock": 1.8, "MP2": 1.3, "CCSD(T)": 1.3}, {"member": "P", "r²SCAN": 3.4, "LDA": 3.0, "PBE0": 3.4, "ωB97M-V": 3.3, "Hartree–Fock": 4.1, "MP2": 3.5, "CCSD(T)": 3.4}, {"member": "S", "r²SCAN": 3.4, "LDA": 3.1, "PBE0": 3.5, "ωB97M-V": 3.4, "Hartree–Fock": 4.2, "MP2": 3.5, "CCSD(T)": 3.4}, {"member": "Cl", "r²SCAN": 2.4, "LDA": 2.1, "PBE0": 2.4, "ωB97M-V": 2.4, "Hartree–Fock": 3.1, "MP2": 2.3, "CCSD(T)": 2.3}, {"member": "Ar", "r²SCAN": 5.5, "LDA": 5.2, "PBE0": 5.5, "ωB97M-V": 5.5, "Hartree–Fock": 5.8, "MP2": 5.5, "CCSD(T)": 5.4}, {"member": "K", "r²SCAN": 5.3, "LDA": 4.9, "PBE0": 5.3, "ωB97M-V": 5.2, "Hartree–Fock": 6.0, "MP2": 5.5, "CCSD(T)": 5.4}, {"member": "Ca", "r²SCAN": 3.6, "LDA": 3.5, "PBE0": 3.8, "ωB97M-V": 3.7, "Hartree–Fock": 4.5, "MP2": 4.1, "CCSD(T)": 4.0}, {"member": "Sc", "r²SCAN": 1.5, "LDA": 1.2, "PBE0": 1.4, "ωB97M-V": 1.3, "Hartree–Fock": 1.8, "MP2": 1.4, "CCSD(T)": 1.3}, {"member": "Ti", "r²SCAN": -0.6, "LDA": -1.0, "PBE0": -0.7, "ωB97M-V": -0.6, "Hartree–Fock": 0.1, "MP2": -0.5, "CCSD(T)": -0.5}, {"member": "V", "r²SCAN": -2.5, "LDA": -2.7, "PBE0": -2.6, "ωB97M-V": -2.6, "Hartree–Fock": -1.9, "MP2": -2.6, "CCSD(T)": -2.5}, {"member": "Cr", "r²SCAN": -4.0, "LDA": -4.2, "PBE0": -4.1, "ωB97M-V": -4.1, "Hartree–Fock": -3.6, "MP2": -4.1, "CCSD(T)": -4.1}, {"member": "Mn", "r²SCAN": -5.8, "LDA": -6.0, "PBE0": -5.8, "ωB97M-V": -5.9, "Hartree–Fock": -5.3, "MP2": -5.8, "CCSD(T)": -5.8}, {"member": "Fe", "r²SCAN": -8.0, "LDA": -8.4, "PBE0": -8.0, "ωB97M-V": -8.0, "Hartree–Fock": -7.4, "MP2": -8.2, "CCSD(T)": -7.9}, {"member": "Co", "r²SCAN": -9.8, "LDA": -10.1, "PBE0": -10.0, "ωB97M-V": -9.9, "Hartree–Fock": -9.3, "MP2": -10.0, "CCSD(T)": -10.0}, {"member": "Ni", "r²SCAN": -11.5, "LDA": -11.6, "PBE0": -11.5, "ωB97M-V": -11.5, "Hartree–Fock": -11.1, "MP2": -11.6, "CCSD(T)": -11.6}, {"member": "Cu", "r²SCAN": -12.6, "LDA": -12.6, "PBE0": -12.6, "ωB97M-V": -12.7, "Hartree–Fock": -12.6, "MP2": -12.4, "CCSD(T)": -12.7}, {"member": "Zn", "r²SCAN": -11.5, "LDA": -11.4, "PBE0": -11.5, "ωB97M-V": -11.5, "Hartree–Fock": -11.7, "MP2": -11.4, "CCSD(T)": -11.5}, {"member": "Ga", "r²SCAN": -10.8, "LDA": -10.8, "PBE0": -10.8, "ωB97M-V": -10.8, "Hartree–Fock": -10.8, "MP2": -10.8, "CCSD(T)": -10.9}, {"member": "Ge", "r²SCAN": -9.9, "LDA": -10.0, "PBE0": -9.9, "ωB97M-V": -9.9, "Hartree–Fock": -9.8, "MP2": -9.9, "CCSD(T)": -10.0}, {"member": "As", "r²SCAN": -8.6, "LDA": -8.8, "PBE0": -8.6, "ωB97M-V": -8.6, "Hartree–Fock": -8.2, "MP2": -8.6, "CCSD(T)": -8.6}, {"member": "Se", "r²SCAN": -7.8, "LDA": -8.0, "PBE0": -7.7, "ωB97M-V": -7.8, "Hartree–Fock": -7.3, "MP2": -7.8, "CCSD(T)": -7.8}, {"member": "Br", "r²SCAN": -7.3, "LDA": -7.5, "PBE0": -7.2, "ωB97M-V": -7.2, "Hartree–Fock": -6.7, "MP2": -7.4, "CCSD(T)": -7.3}, {"member": "Kr", "r²SCAN": -3.1, "LDA": -3.4, "PBE0": -3.1, "ωB97M-V": -3.1, "Hartree–Fock": -2.8, "MP2": -3.2, "CCSD(T)": -3.2}, {"member": "Rb", "r²SCAN": -1.1, "LDA": -1.5, "PBE0": -1.2, "ωB97M-V": -1.3, "Hartree–Fock": -0.6, "MP2": -1.3, "CCSD(T)": -1.3}, {"member": "Sr", "r²SCAN": -0.1, "LDA": -0.3, "PBE0": -0.1, "ωB97M-V": 0.0, "Hartree–Fock": 0.5, "MP2": 0.1, "CCSD(T)": 0.0}, {"member": "Y", "r²SCAN": -0.2, "LDA": -0.6, "PBE0": -0.3, "ωB97M-V": -0.4, "Hartree–Fock": 0.2, "MP2": -0.3, "CCSD(T)": -0.4}, {"member": "Zr", "r²SCAN": -0.8, "LDA": -1.1, "PBE0": -0.9, "ωB97M-V": -0.8, "Hartree–Fock": -0.2, "MP2": -0.8, "CCSD(T)": -0.8}, {"member": "Nb", "r²SCAN": -1.5, "LDA": -1.7, "PBE0": -1.5, "ωB97M-V": -1.5, "Hartree–Fock": -0.9, "MP2": -1.5, "CCSD(T)": -1.5}, {"member": "Mo", "r²SCAN": -2.1, "LDA": -2.3, "PBE0": -2.1, "ωB97M-V": -2.2, "Hartree–Fock": -1.6, "MP2": -2.1, "CCSD(T)": -2.1}, {"member": "Ru", "r²SCAN": -4.5, "LDA": -4.8, "PBE0": -4.5, "ωB97M-V": -4.6, "Hartree–Fock": -4.0, "MP2": -4.6, "CCSD(T)": -4.5}, {"member": "Rh", "r²SCAN": -5.6, "LDA": -5.9, "PBE0": -5.7, "ωB97M-V": -5.7, "Hartree–Fock": -5.2, "MP2": -5.7, "CCSD(T)": -5.7}, {"member": "Pd", "r²SCAN": -6.6, "LDA": -6.6, "PBE0": -6.5, "ωB97M-V": -6.4, "Hartree–Fock": -6.4, "MP2": -6.4, "CCSD(T)": -6.5}, {"member": "Ag", "r²SCAN": -6.9, "LDA": -7.0, "PBE0": -6.8, "ωB97M-V": -6.8, "Hartree–Fock": -6.5, "MP2": -6.9, "CCSD(T)": -6.9}, {"member": "Cd", "r²SCAN": -5.8, "LDA": -5.9, "PBE0": -5.8, "ωB97M-V": -5.8, "Hartree–Fock": -5.7, "MP2": -5.8, "CCSD(T)": -5.8}, {"member": "In", "r²SCAN": -5.5, "LDA": -5.5, "PBE0": -5.4, "ωB97M-V": -5.4, "Hartree–Fock": -5.3, "MP2": -5.5, "CCSD(T)": -5.5}, {"member": "Sn", "r²SCAN": -5.0, "LDA": -5.1, "PBE0": -5.0, "ωB97M-V": -5.0, "Hartree–Fock": -4.8, "MP2": -5.1, "CCSD(T)": -5.1}, {"member": "Sb", "r²SCAN": -4.1, "LDA": -4.4, "PBE0": -4.1, "ωB97M-V": -4.2, "Hartree–Fock": -3.7, "MP2": -4.2, "CCSD(T)": -4.2}, {"member": "Te", "r²SCAN": -3.6, "LDA": -3.9, "PBE0": -3.6, "ωB97M-V": -3.6, "Hartree–Fock": -3.1, "MP2": -3.7, "CCSD(T)": -3.7}, {"member": "I", "r²SCAN": -3.2, "LDA": -3.5, "PBE0": -3.2, "ωB97M-V": -3.2, "Hartree–Fock": -2.7, "MP2": -3.4, "CCSD(T)": -3.3}, {"member": "Xe", "r²SCAN": 0.6, "LDA": 0.2, "PBE0": 0.5, "ωB97M-V": 0.6, "Hartree–Fock": 0.9, "MP2": 0.3, "CCSD(T)": 0.4}, {"member": "Cs", "r²SCAN": 2.3, "LDA": 1.8, "PBE0": 2.2, "ωB97M-V": 2.2, "Hartree–Fock": 3.0, "MP2": 2.2, "CCSD(T)": 2.2}, {"member": "Ba", "r²SCAN": 2.2, "LDA": 1.9, "PBE0": 2.4, "ωB97M-V": 2.4, "Hartree–Fock": 3.6, "MP2": 2.8, "CCSD(T)": 2.8}, {"member": "La", "r²SCAN": 0.3, "LDA": -0.2, "PBE0": 0.3, "ωB97M-V": 0.1, "Hartree–Fock": 1.8, "MP2": 0.7, "CCSD(T)": 0.7}, {"member": "Lu", "r²SCAN": -10.8, "LDA": -11.0, "PBE0": -10.8, "ωB97M-V": -10.8, "Hartree–Fock": -10.6, "MP2": -11.0, "CCSD(T)": -11.0}, {"member": "Hf", "r²SCAN": -10.6, "LDA": -10.8, "PBE0": -10.6, "ωB97M-V": -10.6, "Hartree–Fock": -10.3, "MP2": -10.9, "CCSD(T)": -10.8}, {"member": "Ta", "r²SCAN": -10.5, "LDA": -10.7, "PBE0": -10.5, "ωB97M-V": -10.5, "Hartree–Fock": -10.2, "MP2": -10.8, "CCSD(T)": -10.7}, {"member": "W", "r²SCAN": -10.4, "LDA": -10.6, "PBE0": -10.4, "ωB97M-V": -10.5, "Hartree–Fock": -10.0, "MP2": -10.6, "CCSD(T)": -10.6}, {"member": "Re", "r²SCAN": -10.5, "LDA": -10.6, "PBE0": -10.5, "ωB97M-V": -10.5, "Hartree–Fock": -10.0, "MP2": -10.6, "CCSD(T)": -10.6}, {"member": "Os", "r²SCAN": -10.8, "LDA": -11.1, "PBE0": -10.9, "ωB97M-V": -10.8, "Hartree–Fock": -10.4, "MP2": -11.0, "CCSD(T)": -10.9}, {"member": "Ir", "r²SCAN": -11.3, "LDA": -11.5, "PBE0": -11.3, "ωB97M-V": -11.3, "Hartree–Fock": -10.8, "MP2": -11.5, "CCSD(T)": -11.4}, {"member": "Pt", "r²SCAN": -11.6, "LDA": -11.8, "PBE0": -11.6, "ωB97M-V": -11.6, "Hartree–Fock": -11.3, "MP2": -11.8, "CCSD(T)": -11.7}, {"member": "Au", "r²SCAN": -11.7, "LDA": -11.8, "PBE0": -11.6, "ωB97M-V": -11.6, "Hartree–Fock": -11.3, "MP2": -11.8, "CCSD(T)": -11.8}, {"member": "Hg", "r²SCAN": -10.0, "LDA": -10.1, "PBE0": -10.0, "ωB97M-V": -10.0, "Hartree–Fock": -9.9, "MP2": -10.1, "CCSD(T)": -10.1}, {"member": "Pb", "r²SCAN": -8.8, "LDA": -8.9, "PBE0": -8.7, "ωB97M-V": -8.7, "Hartree–Fock": -8.6, "MP2": -8.8, "CCSD(T)": -8.8}, {"member": "Bi", "r²SCAN": -7.8, "LDA": -8.1, "PBE0": -7.8, "ωB97M-V": -7.9, "Hartree–Fock": -7.5, "MP2": -7.9, "CCSD(T)": -7.9}], "agreement": {"margin": 0.5, "all methods but Hartree–Fock": {"on_each_member's_sign": {"agree": 61, "disagree": 0, "too_close_to_tell": 6}, "on_each_pair's_order": {"agree": 2065, "disagree": 0, "too_close_to_tell": 146}}, "all methods": {"on_each_member's_sign": {"agree": 60, "disagree": 0, "too_close_to_tell": 7}, "on_each_pair's_order": {"agree": 2043, "disagree": 1, "too_close_to_tell": 167}}, "LDA against r²SCAN": {"on_each_member's_sign": {"agree": 62, "disagree": 0, "too_close_to_tell": 5}, "on_each_pair's_order": {"agree": 2073, "disagree": 0, "too_close_to_tell": 138}, "mean_difference": -0.185, "mean_absolute_difference_as_percent_of_the_mean_size": 3.9, "mean_absolute_difference_in_changes_between_members_as_percent_of_their_mean_size": 3.0}, "PBE0 against r²SCAN": {"on_each_member's_sign": {"agree": 62, "disagree": 0, "too_close_to_tell": 5}, "on_each_pair's_order": {"agree": 2084, "disagree": 0, "too_close_to_tell": 127}, "mean_difference": 0.00597, "mean_absolute_difference_as_percent_of_the_mean_size": 0.9, "mean_absolute_difference_in_changes_between_members_as_percent_of_their_mean_size": 1.3}, "ωB97M-V against r²SCAN": {"on_each_member's_sign": {"agree": 63, "disagree": 0, "too_close_to_tell": 4}, "on_each_pair's_order": {"agree": 2082, "disagree": 0, "too_close_to_tell": 129}, "mean_difference": -0.0239, "mean_absolute_difference_as_percent_of_the_mean_size": 1.3, "mean_absolute_difference_in_changes_between_members_as_percent_of_their_mean_size": 1.8}, "MP2 against r²SCAN": {"on_each_member's_sign": {"agree": 61, "disagree": 0, "too_close_to_tell": 6}, "on_each_pair's_order": {"agree": 2081, "disagree": 0, "too_close_to_tell": 130}, "mean_difference": -0.0104, "mean_absolute_difference_as_percent_of_the_mean_size": 2.2, "mean_absolute_difference_in_changes_between_members_as_percent_of_their_mean_size": 2.9}, "CCSD(T) against r²SCAN": {"on_each_member's_sign": {"agree": 61, "disagree": 0, "too_close_to_tell": 6}, "on_each_pair's_order": {"agree": 2082, "disagree": 0, "too_close_to_tell": 129}, "mean_difference": -0.0254, "mean_absolute_difference_as_percent_of_the_mean_size": 1.9, "mean_absolute_difference_in_changes_between_members_as_percent_of_their_mean_size": 2.5}, "Hartree–Fock against r²SCAN": {"on_each_member's_sign": {"agree": 61, "disagree": 0, "too_close_to_tell": 6}, "on_each_pair's_order": {"agree": 2062, "disagree": 0, "too_close_to_tell": 149}, "mean_difference": 0.448, "mean_absolute_difference_as_percent_of_the_mean_size": 8.1, "mean_absolute_difference_in_changes_between_members_as_percent_of_their_mean_size": 5.0}}}, {"quantity": "the closest approach at 1000 eV, in Å", "methods_and_checks": ["All-electron calculations in PySCF, spin-unrestricted, with scalar relativity (spin-free X2C), Gaussian nuclei, density fitting and no spin–orbit coupling. The basis is Dyall's uncontracted all-electron triple-zeta one, to which we added even-tempered diffuse functions, and d and f functions in its gaps. It has no counterpoise correction. Of the functionals, r²SCAN is the main one, and only ωB97M-V has a term for dispersion. At each distance r²SCAN searched the spins and the numbers of filled σ, π, δ and φ orbitals, in the like double-zeta basis, with real orbitals and the symmetry C2v. It moved one electron at a time, tried the neighbouring distances' configurations and orbitals, and tried opposite spins on the two atoms. The other methods ranked up to twelve of its configurations within 2 eV of its lowest, in that basis. Its own lowest few and each of theirs were then run in the triple-zeta basis, where each method gives its lowest. They all start from r²SCAN's orbitals, so they can miss a state that it puts higher or lacks, as where Hartree–Fock would part the two spins further, or slide into another of the same symmetry. No solution's stability was tested, so one may be a saddle point, and too high. For each free atom, up to eight within 2 eV were run in every method. A d-block atom was also run from every high-spin filling of its s and d orbitals, and of their hybrids. Under about 100 eV, Hartree–Fock then made a like search of its own for the pair, and gives the lower of its two results. MP2 and CCSD(T) weren't run on that search's states. The turning point of a head-on collision with that energy in the centre-of-mass frame, by interpolating each method's energies. MP2 and CCSD(T) freeze the inner shells of heavy pairs. Hartree–Fock has no correlation, so it's also tallied apart. Pairs of noble gases missed our check against 26 curves of 14 pairs, which were fitted to the scattering of fast beams between 1954 and 1974, and mostly come from one review (Leonas, Sov. Phys. Usp. 15, 266 (1973)). At the middles of those curves, from 0.4 to 78 eV, r²SCAN's closest approach is off by a mean 5.4% (the mark was 5%, the signed mean is +3.7% and the worst 13%), CCSD(T)'s by 5.4% and the ZBL formula's by 9.7%. In its changes between pairs, of a mean 0.61 Å, r²SCAN is off by 21% (the mark was a third), with the right sign in 219 of the 222 over 0.1 Å. Other pairs are unchecked."], "members": [{"member": "B", "r²SCAN": 0.055, "LDA": 0.055, "PBE0": 0.055, "ωB97M-V": 0.055, "Hartree–Fock": 0.055, "MP2": 0.055, "CCSD(T)": 0.055}, {"member": "C", "r²SCAN": 0.063, "LDA": 0.063, "PBE0": 0.063, "ωB97M-V": 0.063, "Hartree–Fock": 0.063, "MP2": 0.063, "CCSD(T)": 0.063}, {"member": "N", "r²SCAN": 0.07, "LDA": 0.07, "PBE0": 0.07, "ωB97M-V": 0.07, "Hartree–Fock": 0.07, "MP2": 0.07, "CCSD(T)": 0.07}, {"member": "O", "r²SCAN": 0.076, "LDA": 0.076, "PBE0": 0.076, "ωB97M-V": 0.076, "Hartree–Fock": 0.077, "MP2": 0.076, "CCSD(T)": 0.076}, {"member": "F", "r²SCAN": 0.082, "LDA": 0.082, "PBE0": 0.082, "ωB97M-V": 0.082, "Hartree–Fock": 0.082, "MP2": 0.082, "CCSD(T)": 0.082}, {"member": "Ne", "r²SCAN": 0.089, "LDA": 0.089, "PBE0": 0.089, "ωB97M-V": 0.089, "Hartree–Fock": 0.089, "MP2": 0.089, "CCSD(T)": 0.089}, {"member": "Na", "r²SCAN": 0.094, "LDA": 0.094, "PBE0": 0.094, "ωB97M-V": 0.094, "Hartree–Fock": 0.094, "MP2": 0.094, "CCSD(T)": 0.094}, {"member": "Mg", "r²SCAN": 0.1, "LDA": 0.1, "PBE0": 0.1, "ωB97M-V": 0.1, "Hartree–Fock": 0.1, "MP2": 0.1, "CCSD(T)": 0.1}, {"member": "Al", "r²SCAN": 0.105, "LDA": 0.105, "PBE0": 0.105, "ωB97M-V": 0.105, "Hartree–Fock": 0.105, "MP2": 0.105, "CCSD(T)": 0.105}, {"member": "Si", "r²SCAN": 0.109, "LDA": 0.109, "PBE0": 0.109, "ωB97M-V": 0.109, "Hartree–Fock": 0.109, "MP2": 0.109, "CCSD(T)": 0.109}, {"member": "P", "r²SCAN": 0.114, "LDA": 0.114, "PBE0": 0.114, "ωB97M-V": 0.114, "Hartree–Fock": 0.114, "MP2": 0.114, "CCSD(T)": 0.114}, {"member": "S", "r²SCAN": 0.118, "LDA": 0.118, "PBE0": 0.118, "ωB97M-V": 0.118, "Hartree–Fock": 0.118, "MP2": 0.118, "CCSD(T)": 0.118}, {"member": "Cl", "r²SCAN": 0.121, "LDA": 0.121, "PBE0": 0.121, "ωB97M-V": 0.121, "Hartree–Fock": 0.122, "MP2": 0.121, "CCSD(T)": 0.121}, {"member": "Ar", "r²SCAN": 0.126, "LDA": 0.126, "PBE0": 0.126, "ωB97M-V": 0.126, "Hartree–Fock": 0.126, "MP2": 0.126, "CCSD(T)": 0.126}, {"member": "K", "r²SCAN": 0.13, "LDA": 0.13, "PBE0": 0.13, "ωB97M-V": 0.13, "Hartree–Fock": 0.13, "MP2": 0.13, "CCSD(T)": 0.13}, {"member": "Ca", "r²SCAN": 0.134, "LDA": 0.134, "PBE0": 0.134, "ωB97M-V": 0.134, "Hartree–Fock": 0.134, "MP2": 0.134, "CCSD(T)": 0.134}, {"member": "Sc", "r²SCAN": 0.138, "LDA": 0.138, "PBE0": 0.138, "ωB97M-V": 0.138, "Hartree–Fock": 0.138, "MP2": 0.138, "CCSD(T)": 0.138}, {"member": "Ti", "r²SCAN": 0.141, "LDA": 0.141, "PBE0": 0.141, "ωB97M-V": 0.141, "Hartree–Fock": 0.141, "MP2": 0.141, "CCSD(T)": 0.141}, {"member": "V", "r²SCAN": 0.144, "LDA": 0.144, "PBE0": 0.144, "ωB97M-V": 0.144, "Hartree–Fock": 0.145, "MP2": 0.144, "CCSD(T)": 0.144}, {"member": "Cr", "r²SCAN": 0.147, "LDA": 0.147, "PBE0": 0.147, "ωB97M-V": 0.147, "Hartree–Fock": 0.148, "MP2": 0.147, "CCSD(T)": 0.147}, {"member": "Mn", "r²SCAN": 0.15, "LDA": 0.15, "PBE0": 0.15, "ωB97M-V": 0.15, "Hartree–Fock": 0.15, "MP2": 0.15, "CCSD(T)": 0.15}, {"member": "Fe", "r²SCAN": 0.153, "LDA": 0.152, "PBE0": 0.153, "ωB97M-V": 0.153, "Hartree–Fock": 0.153, "MP2": 0.152, "CCSD(T)": 0.153}, {"member": "Co", "r²SCAN": 0.155, "LDA": 0.155, "PBE0": 0.155, "ωB97M-V": 0.155, "Hartree–Fock": 0.155, "MP2": 0.155, "CCSD(T)": 0.155}, {"member": "Ni", "r²SCAN": 0.157, "LDA": 0.156, "PBE0": 0.157, "ωB97M-V": 0.157, "Hartree–Fock": 0.157, "MP2": 0.157, "CCSD(T)": 0.157}, {"member": "Cu", "r²SCAN": 0.158, "LDA": 0.158, "PBE0": 0.158, "ωB97M-V": 0.158, "Hartree–Fock": 0.158, "MP2": 0.159, "CCSD(T)": 0.158}, {"member": "Zn", "r²SCAN": 0.161, "LDA": 0.161, "PBE0": 0.161, "ωB97M-V": 0.161, "Hartree–Fock": 0.161, "MP2": 0.161, "CCSD(T)": 0.161}, {"member": "Ga", "r²SCAN": 0.163, "LDA": 0.163, "PBE0": 0.163, "ωB97M-V": 0.163, "Hartree–Fock": 0.163, "MP2": 0.163, "CCSD(T)": 0.163}, {"member": "Ge", "r²SCAN": 0.165, "LDA": 0.165, "PBE0": 0.165, "ωB97M-V": 0.165, "Hartree–Fock": 0.165, "MP2": 0.165, "CCSD(T)": 0.165}, {"member": "As", "r²SCAN": 0.167, "LDA": 0.167, "PBE0": 0.167, "ωB97M-V": 0.167, "Hartree–Fock": 0.167, "MP2": 0.167, "CCSD(T)": 0.167}, {"member": "Se", "r²SCAN": 0.168, "LDA": 0.168, "PBE0": 0.168, "ωB97M-V": 0.168, "Hartree–Fock": 0.169, "MP2": 0.168, "CCSD(T)": 0.168}, {"member": "Br", "r²SCAN": 0.17, "LDA": 0.17, "PBE0": 0.17, "ωB97M-V": 0.17, "Hartree–Fock": 0.17, "MP2": 0.17, "CCSD(T)": 0.17}, {"member": "Kr", "r²SCAN": 0.173, "LDA": 0.173, "PBE0": 0.173, "ωB97M-V": 0.173, "Hartree–Fock": 0.173, "MP2": 0.173, "CCSD(T)": 0.173}, {"member": "Rb", "r²SCAN": 0.175, "LDA": 0.175, "PBE0": 0.175, "ωB97M-V": 0.175, "Hartree–Fock": 0.175, "MP2": 0.175, "CCSD(T)": 0.175}, {"member": "Sr", "r²SCAN": 0.177, "LDA": 0.177, "PBE0": 0.177, "ωB97M-V": 0.177, "Hartree–Fock": 0.177, "MP2": 0.177, "CCSD(T)": 0.177}, {"member": "Y", "r²SCAN": 0.179, "LDA": 0.179, "PBE0": 0.179, "ωB97M-V": 0.179, "Hartree–Fock": 0.179, "MP2": 0.179, "CCSD(T)": 0.179}, {"member": "Zr", "r²SCAN": 0.181, "LDA": 0.181, "PBE0": 0.181, "ωB97M-V": 0.181, "Hartree–Fock": 0.181, "MP2": 0.181, "CCSD(T)": 0.181}, {"member": "Nb", "r²SCAN": 0.183, "LDA": 0.183, "PBE0": 0.183, "ωB97M-V": 0.183, "Hartree–Fock": 0.183, "MP2": 0.183, "CCSD(T)": 0.183}, {"member": "Mo", "r²SCAN": 0.185, "LDA": 0.185, "PBE0": 0.185, "ωB97M-V": 0.185, "Hartree–Fock": 0.185, "MP2": 0.185, "CCSD(T)": 0.185}, {"member": "Ru", "r²SCAN": 0.189, "LDA": 0.189, "PBE0": 0.189, "ωB97M-V": 0.189, "Hartree–Fock": 0.189, "MP2": 0.189, "CCSD(T)": 0.189}, {"member": "Rh", "r²SCAN": 0.19, "LDA": 0.19, "PBE0": 0.19, "ωB97M-V": 0.19, "Hartree–Fock": 0.191, "MP2": 0.19, "CCSD(T)": 0.19}, {"member": "Pd", "r²SCAN": 0.192, "LDA": 0.192, "PBE0": 0.192, "ωB97M-V": 0.192, "Hartree–Fock": 0.192, "MP2": 0.192, "CCSD(T)": 0.192}, {"member": "Ag", "r²SCAN": 0.194, "LDA": 0.194, "PBE0": 0.194, "ωB97M-V": 0.194, "Hartree–Fock": 0.194, "MP2": 0.194, "CCSD(T)": 0.194}, {"member": "Cd", "r²SCAN": 0.197, "LDA": 0.197, "PBE0": 0.197, "ωB97M-V": 0.197, "Hartree–Fock": 0.197, "MP2": 0.197, "CCSD(T)": 0.197}, {"member": "In", "r²SCAN": 0.199, "LDA": 0.199, "PBE0": 0.199, "ωB97M-V": 0.199, "Hartree–Fock": 0.199, "MP2": 0.199, "CCSD(T)": 0.199}, {"member": "Sn", "r²SCAN": 0.202, "LDA": 0.202, "PBE0": 0.202, "ωB97M-V": 0.202, "Hartree–Fock": 0.202, "MP2": 0.202, "CCSD(T)": 0.202}, {"member": "Sb", "r²SCAN": 0.204, "LDA": 0.204, "PBE0": 0.204, "ωB97M-V": 0.204, "Hartree–Fock": 0.204, "MP2": 0.204, "CCSD(T)": 0.204}, {"member": "Te", "r²SCAN": 0.206, "LDA": 0.206, "PBE0": 0.206, "ωB97M-V": 0.206, "Hartree–Fock": 0.206, "MP2": 0.206, "CCSD(T)": 0.206}, {"member": "I", "r²SCAN": 0.208, "LDA": 0.208, "PBE0": 0.208, "ωB97M-V": 0.208, "Hartree–Fock": 0.209, "MP2": 0.208, "CCSD(T)": 0.208}, {"member": "Xe", "r²SCAN": 0.212, "LDA": 0.211, "PBE0": 0.211, "ωB97M-V": 0.211, "Hartree–Fock": 0.212, "MP2": 0.211, "CCSD(T)": 0.211}, {"member": "Cs", "r²SCAN": 0.214, "LDA": 0.214, "PBE0": 0.214, "ωB97M-V": 0.214, "Hartree–Fock": 0.214, "MP2": 0.214, "CCSD(T)": 0.214}, {"member": "Ba", "r²SCAN": 0.216, "LDA": 0.215, "PBE0": 0.216, "ωB97M-V": 0.216, "Hartree–Fock": 0.216, "MP2": 0.216, "CCSD(T)": 0.216}, {"member": "La", "r²SCAN": 0.216, "LDA": 0.216, "PBE0": 0.216, "ωB97M-V": 0.216, "Hartree–Fock": 0.217, "MP2": 0.217, "CCSD(T)": 0.217}, {"member": "Lu", "r²SCAN": 0.221, "LDA": 0.221, "PBE0": 0.221, "ωB97M-V": 0.221, "Hartree–Fock": 0.22, "MP2": 0.221, "CCSD(T)": 0.22}, {"member": "Hf", "r²SCAN": 0.221, "LDA": 0.221, "PBE0": 0.221, "ωB97M-V": 0.221, "Hartree–Fock": 0.221, "MP2": 0.221, "CCSD(T)": 0.221}, {"member": "Ta", "r²SCAN": 0.222, "LDA": 0.222, "PBE0": 0.222, "ωB97M-V": 0.222, "Hartree–Fock": 0.221, "MP2": 0.221, "CCSD(T)": 0.221}, {"member": "W", "r²SCAN": 0.222, "LDA": 0.222, "PBE0": 0.222, "ωB97M-V": 0.222, "Hartree–Fock": 0.222, "MP2": 0.222, "CCSD(T)": 0.222}, {"member": "Re", "r²SCAN": 0.223, "LDA": 0.223, "PBE0": 0.223, "ωB97M-V": 0.223, "Hartree–Fock": 0.223, "MP2": 0.223, "CCSD(T)": 0.223}, {"member": "Os", "r²SCAN": 0.224, "LDA": 0.224, "PBE0": 0.224, "ωB97M-V": 0.224, "Hartree–Fock": 0.224, "MP2": 0.224, "CCSD(T)": 0.224}, {"member": "Ir", "r²SCAN": 0.224, "LDA": 0.224, "PBE0": 0.224, "ωB97M-V": 0.224, "Hartree–Fock": 0.224, "MP2": 0.224, "CCSD(T)": 0.224}, {"member": "Pt", "r²SCAN": 0.225, "LDA": 0.225, "PBE0": 0.225, "ωB97M-V": 0.225, "Hartree–Fock": 0.225, "MP2": 0.225, "CCSD(T)": 0.225}, {"member": "Au", "r²SCAN": 0.226, "LDA": 0.226, "PBE0": 0.226, "ωB97M-V": 0.226, "Hartree–Fock": 0.226, "MP2": 0.226, "CCSD(T)": 0.226}, {"member": "Hg", "r²SCAN": 0.228, "LDA": 0.228, "PBE0": 0.228, "ωB97M-V": 0.228, "Hartree–Fock": 0.228, "MP2": 0.228, "CCSD(T)": 0.228}, {"member": "Pb", "r²SCAN": 0.23, "LDA": 0.23, "PBE0": 0.23, "ωB97M-V": 0.23, "Hartree–Fock": 0.23, "MP2": 0.23, "CCSD(T)": 0.23}, {"member": "Bi", "r²SCAN": 0.232, "LDA": 0.232, "PBE0": 0.232, "ωB97M-V": 0.232, "Hartree–Fock": 0.232, "MP2": 0.232, "CCSD(T)": 0.232}], "agreement": {"margin": 0.005, "all methods but Hartree–Fock": {"on_each_member's_sign": {"agree": 64, "disagree": 0}, "on_each_pair's_order": {"agree": 1884, "disagree": 0, "too_close_to_tell": 132}}, "all methods": {"on_each_member's_sign": {"agree": 64, "disagree": 0}, "on_each_pair's_order": {"agree": 1881, "disagree": 0, "too_close_to_tell": 135}}, "LDA against r²SCAN": {"on_each_member's_sign": {"agree": 64, "disagree": 0}, "on_each_pair's_order": {"agree": 1887, "disagree": 0, "too_close_to_tell": 129}, "mean_difference": -6.25e-05, "mean_absolute_difference_as_percent_of_the_mean_size": 0.0, "mean_absolute_difference_in_changes_between_members_as_percent_of_their_mean_size": 0.2}, "PBE0 against r²SCAN": {"on_each_member's_sign": {"agree": 64, "disagree": 0}, "on_each_pair's_order": {"agree": 1888, "disagree": 0, "too_close_to_tell": 128}, "mean_difference": -1.56e-05, "mean_absolute_difference_as_percent_of_the_mean_size": 0.0, "mean_absolute_difference_in_changes_between_members_as_percent_of_their_mean_size": 0.1}, "ωB97M-V against r²SCAN": {"on_each_member's_sign": {"agree": 64, "disagree": 0}, "on_each_pair's_order": {"agree": 1888, "disagree": 0, "too_close_to_tell": 128}, "mean_difference": -1.56e-05, "mean_absolute_difference_as_percent_of_the_mean_size": 0.0, "mean_absolute_difference_in_changes_between_members_as_percent_of_their_mean_size": 0.1}, "MP2 against r²SCAN": {"on_each_member's_sign": {"agree": 64, "disagree": 0}, "on_each_pair's_order": {"agree": 1884, "disagree": 0, "too_close_to_tell": 132}, "mean_difference": -1.56e-05, "mean_absolute_difference_as_percent_of_the_mean_size": 0.0, "mean_absolute_difference_in_changes_between_members_as_percent_of_their_mean_size": 0.3}, "CCSD(T) against r²SCAN": {"on_each_member's_sign": {"agree": 64, "disagree": 0}, "on_each_pair's_order": {"agree": 1885, "disagree": 0, "too_close_to_tell": 131}, "mean_difference": -3.13e-05, "mean_absolute_difference_as_percent_of_the_mean_size": 0.0, "mean_absolute_difference_in_changes_between_members_as_percent_of_their_mean_size": 0.2}, "Hartree–Fock against r²SCAN": {"on_each_member's_sign": {"agree": 64, "disagree": 0}, "on_each_pair's_order": {"agree": 1882, "disagree": 0, "too_close_to_tell": 134}, "mean_difference": 9.38e-05, "mean_absolute_difference_as_percent_of_the_mean_size": 0.1, "mean_absolute_difference_in_changes_between_members_as_percent_of_their_mean_size": 0.5}}}]}